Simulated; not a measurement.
{"formula": "GaAl3P4", "space_group": "P-43m", "property": "a dopant's or impurity's charge states, levels and formation energy", "of": {"defect": "Ce on Ga's site"}, "series": ["Guests on Ga's site in GaAl3P4 (P-43m)", "Ce on Ga's site in different crystals"], "results": {"r²SCAN": {"method": {"name": "r²SCAN supercell at one k-point, searched from several starting structures in PBEsol, corrected for its size, and set against HSE06's band edges, with the energies of the states that are stable or nearly so from a larger supercell of 96 atoms", "program": "VASP 6.6.1 for the supercells and the alignment of the band edges, and our DFT code for the host's permittivities, gap in HSE06 and competing phases, with our own scripts for the search, the relaxations and the size correction", "known_error": "Levels of a 4f shell weren't checked against measurement. In r²SCAN, Eu's lay 1.1 and 2.9 eV nearer the valence band, in two crystals, than an empirical model of spectra puts them. Formation energies were checked only for 8 interstitial 3d metals in Si, and were 0.43 eV (16%) from measured ones on average, and mostly too low.", "formation_energies": "They are VASP's, all shifted by under 0.01 eV, which is our DFT code's difference from it on single points at a charge of 0, each with its own elements. That is because VASP's PAW files here are lighter."}, "values": {"host_band_gap_in_HSE06_eV": 2.31, "stable_charges": [1, 0], "transition_levels": [{"charges": "+1/0", "above_valence_band_eV": 0.57, "below_conduction_band_eV": 1.74}], "formation_energy_with_fermi_level_at_valence_band_top_eV": {"+2": 2.68, "+1": 2.17, "0": 2.74, "-1": 5.4}, "formation_energy_with_fermi_level_in_mid_gap_eV": 2.74, "growth_for_these_energies": {"favours_the_defect": "most", "chemical_potentials_from_elements_at_0_K_eV": {"Ce": -2.51, "Ga": 0.0}, "in_equilibrium_with": ["solid GaP from the Materials Project", "solid CeP from the Materials Project"]}, "unpaired_electrons": {"+1": 0, "0": 1}}, "bader_charges": {"method": "Bader's partition of r²SCAN's density in our DFT code, on VASP's structures and spins, in units of e. They are usually much smaller than formal charges.", "by_the_cell's_charge": {"+1": {"guest": 1.74, "atom_that_it_replaces": 0.93, "nearest_neighbours": [{"element": "P", "count": 4, "mean_charge": -1.95, "in_the_perfect_crystal": -1.89}]}, "0": {"guest": 1.66, "atom_that_it_replaces": 0.93, "nearest_neighbours": [{"element": "P", "count": 4, "mean_charge": -2.08, "in_the_perfect_crystal": -1.89}]}}}, "second_code": {"method": "Our DFT code repeated the stable states in r²SCAN as single points on VASP's structures and spins, with its own PAW files and its own energies of the elements. It then searched each for a lower electronic state, with the spin free and the atoms held. The structures, the band edges, any change in a larger supercell and any hydrogen-like estimate are taken from the first calculation, so those aren't checked.", "levels_above_valence_band": {"(+1/0)": {"VASP_eV": 0.57, "dft_eV": 0.55, "difference_as_percent_of_the_gap": -0.8}}, "formation_energy_from_the_elements_in_mid_gap": {"VASP_eV": 0.22, "dft_eV": 0.22, "difference_as_percent": 1.4}, "search_by_charge": {"+1": "It found no state more than 0.05 eV lower.", "0": "It found no state more than 0.05 eV lower."}}, "g0w0": {"method": "Our DFT code ran G₀W₀ from r²SCAN, without spin–orbit coupling, on the host's own cell, with a k-mesh of 3×3×3, and on the defect's closed shells, with the supercell's 48 sites and one k-point. A closed shell's quasiparticle gives the level with the atoms held, and our own code corrects that for the cell's size, taking its charge as a point. VASP's energy of the relaxation that follows is added where an electron leaves, and subtracted where one arrives. A level that takes several electrons at once is the mean of its steps. These levels weren't converged in the cell's size or checked against measurements, and a d or f level can depend strongly on the functional from which G₀W₀ starts.", "host's_gap_eV": 2.62, "levels": {"(+1/0)": {"r²SCAN's_level_as_percent_of_HSE06's_gap": 25, "doubt": "Our DFT code warned of this quasiparticle, or it mixes several of r²SCAN's orbitals.", "G₀W₀'s_level_above_its_valence_band_eV": 0.69, "as_percent_of_its_gap": 26, "steps": [{"from_charge": 1, "to_charge": 0, "G₀W₀'s_level_with_the_atoms_held_eV": 0.81, "r²SCAN's_relaxation_energy_eV": 0.19, "change_in_a_larger_supercell_eV": 0.07}]}}}}, "HSE06": {"method": {"name": "HSE06 supercell at one k-point, with the atoms relaxed from where r²SCAN left them after a search in PBEsol, and corrected for its size, with r²SCAN's changes of energy in a larger supercell of 96 atoms", "program": "Our DFT code, after the semilocal runs in VASP 6.6.1, with our own scripts for the search, the relaxations and the size correction", "known_error": "Levels of a 4f shell weren't checked against measurement. In r²SCAN, Eu's lay 1.1 and 2.9 eV nearer the valence band, in two crystals, than an empirical model of spectra puts them."}, "values": {"host_band_gap_eV": 2.31, "stable_charges": [0], "transition_levels": []}}, "DD-RSH-CAM": {"method": {"name": "DD-RSH-CAM supercell at one k-point, with the atoms relaxed from where r²SCAN left them after a search in PBEsol, and corrected for its size, with r²SCAN's changes of energy in a larger supercell of 96 atoms", "program": "Our DFT code, after the semilocal runs in VASP 6.6.1, with our own scripts for the search, the relaxations and the size correction", "known_error": "Levels of a 4f shell weren't checked against measurement. In r²SCAN, Eu's lay 1.1 and 2.9 eV nearer the valence band, in two crystals, than an empirical model of spectra puts them."}, "values": {"host_band_gap_eV": 2.46, "stable_charges": [1, 0], "transition_levels": [{"charges": "+1/0", "above_valence_band_eV": 0.04, "below_conduction_band_eV": 2.42}]}}}, "formation_energy_from_the_elements_in_mid_gap": {"about": "The guest comes from its element at 0 K, and any atom that it replaces returns to its own, so no compound limits their chemical potentials. The Fermi level is in the middle of HSE06's gap, and each method has its own lowest charge there. The elements have r²SCAN's structures and magnetic orders in each method, but for weak moments and moves worth under 0.05 eV, and any change that r²SCAN found in a larger supercell is added in each. Unless it's noted otherwise, the r²SCAN and rev-vdW-DF2 values are VASP's, shifted by our DFT code's difference from it on single points in r²SCAN. The HSE06 value comes from the same code and supercells as its levels, with no dispersion forces. The rev-vdW-DF2 value comes from single points in VASP on r²SCAN's structures and spins, at each charge within 0.5 eV of the lowest in r²SCAN. HSE06's and rev-vdW-DF2's formation energies haven't been checked against measurements. HSE06's value rests on elemental Ce, and a hybrid is poorly suited to a metal with partly filled d bands.", "r²SCAN": {"program": "VASP, shifted towards our DFT code", "charge": 0, "energy_eV": 0.22}, "HSE06": {"program": "our DFT code", "charge": 0, "energy_eV": -0.56, "by_charge_with_fermi_level_at_valence_band_top_eV": {"0": -0.56}}, "rev-vdW-DF2": {"program": "VASP, shifted towards our DFT code", "charge": 0, "energy_eV": 0.84}, "agreement": {"on_the_sign": "they disagree", "spread_eV": 1.4, "spread_as_percent_of_the_mean_size": 259}}, "explaining_quantities": {"about": "These are for the first supercell, and the charges that came out stable, except those whose energy is only an estimate. Each functional relaxes from the last one's structure, and stops once it's predicted to gain under 8 meV more (16 in r²SCAN, after its first step), so distances may be a few hundredths of an Å off its own minimum, or still the last one's. One k-point can split bonds that should be equal, by as much as 6% for a soft centre in a narrow gap, and so a splitting of that size doesn't show a real distortion. A guest's move off its site may be false too. Orbitals are Kohn–Sham ones at the supercell's one k-point, which misses the band edges, and count from that functional's own valence-band top with no correction for the cell's charge, so they aren't transition levels. The nearest atoms needn't all be bonded.", "host_band_edges_on_r²SCAN's_structure_with_the_mean_potentials_aligned": {"r²SCAN": {"valence_band_top_eV": 0.0, "conduction_band_bottom_eV": 1.94}, "HSE06": {"valence_band_top_eV": -0.29, "conduction_band_bottom_eV": 2.02}}, "host_static_permittivity_in_r²SCAN_principal_values": [10.0, 10.0, 10.0], "r²SCAN": {"moments_and_shares": "within VASP's atomic spheres", "nearest_atoms_of_the_replaced_atom_Å": {"P": [2.37, 2.37, 2.37, 2.37]}, "by_charge": {"+1": {"nearest_atoms_Å": {"P": [2.66, 2.67, 2.68, 2.68]}, "guest_off_its_site_Å": 0.12, "largest_move_of_a_host_atom_Å": 0.35, "the_cell's_moment_μB": 0, "highest_filled_orbital": {"eV": -0.42, "percent_on_the_guest": 19}, "lowest_empty_orbital": {"eV": 0.4, "percent_on_the_guest": 98}}, "0": {"nearest_atoms_Å": {"P": [2.72, 2.72, 2.74, 2.74]}, "guest_off_its_site_Å": 0.08, "largest_move_of_a_host_atom_Å": 0.4, "the_cell's_moment_μB": 1, "moment_on_the_guest_μB": 0.94, "highest_filled_orbital": {"eV": 0.92, "percent_on_the_guest": 98}, "lowest_empty_orbital": {"eV": 1.88, "percent_on_the_guest": 100}}}}, "HSE06": {"moments_and_shares": "Hirshfeld's and Voronoi's, in our DFT code", "nearest_atoms_of_the_replaced_atom_Å": {"P": [2.37, 2.37, 2.37, 2.37]}, "by_charge": {"0": {"no_atom_moved_in_this_functional": true, "nearest_atoms_Å": {"P": [2.72, 2.72, 2.74, 2.74]}, "guest_off_its_site_Å": 0.08, "largest_move_of_a_host_atom_Å": 0.4, "the_cell's_moment_μB": 1, "moment_on_the_guest_μB": 1.0, "highest_filled_orbital": {"eV": -0.2, "percent_on_the_guest": 61}, "lowest_empty_orbital": {"eV": 2.75, "percent_on_the_guest": 4}}}}, "DD-RSH-CAM": {"moments_and_shares": "Hirshfeld's and Voronoi's, in our DFT code", "nearest_atoms_of_the_replaced_atom_Å": {"P": [2.38, 2.38, 2.38, 2.38]}, "by_charge": {"+1": {"nearest_atoms_Å": {"P": [2.62, 2.62, 2.64, 2.64]}, "guest_off_its_site_Å": 0.06, "largest_move_of_a_host_atom_Å": 0.28, "the_cell's_moment_μB": 0, "highest_filled_orbital": {"eV": -0.56, "percent_on_the_guest": 5}, "lowest_empty_orbital": {"eV": 2.21, "percent_on_the_guest": 76}}, "0": {"nearest_atoms_Å": {"P": [2.73, 2.73, 2.74, 2.75]}, "guest_off_its_site_Å": 0.07, "largest_move_of_a_host_atom_Å": 0.39, "the_cell's_moment_μB": 1, "moment_on_the_guest_μB": 1.01, "highest_filled_orbital": {"eV": -0.25, "percent_on_the_guest": 8}, "lowest_empty_orbital": {"eV": 2.93, "percent_on_the_guest": 4}}}}}, "structure": {"host": {"relaxed_in": "r²SCAN", "relaxed_by": "our DFT code", "cell": {"a": 5.473}, "sites": [["Ga", "1a", 0, 0, 0], ["Al", "3c", 0, 0.5, 0.5], ["P", "4e", 0.2502, 0.2502, 0.2502]], "starting_structure": "an ordered model of a disordered alloy, made by putting other elements into a structure from the Materials Project or the Crystallography Open Database and relaxing it with the learned potential PET-OMat"}, "defect_in_r²SCAN": {"supercell_vectors_Å": [[-5.473, -5.473, 5.473], [-5.473, 5.473, 5.473], [-5.473, 0.0, -10.945]], "the_16_nearest_atoms_from_the_guest_by_charge_Å": {"+1": [["P", -1.61, 1.45, -1.54], ["P", 1.54, 1.45, 1.62], ["P", 1.49, -1.66, -1.48], ["P", -1.51, -1.62, 1.51], ["Al", -0.03, 2.7, -2.77], ["Al", 2.79, 2.7, 0.03], ["Al", 2.76, -0.12, -2.74], ["Al", -2.85, 2.7, 0.04], ["Al", -0.03, 2.7, 2.85], ["Al", -2.81, -0.13, 2.8], ["Al", -2.86, -0.13, -2.77], ["Al", 2.77, -0.13, 2.86], ["Al", -0.06, -2.91, -2.77], ["Al", 2.77, -2.92, 0.06], ["Al", -2.83, -2.91, 0.04], ["Al", -0.02, -2.91, 2.83]], "0": [["P", 1.62, 1.52, 1.58], ["P", -1.58, 1.51, -1.63], ["P", -1.54, -1.67, 1.53], ["P", 1.54, -1.64, -1.56], ["Al", 0.03, 2.73, 2.78], ["Al", -2.79, 2.73, -0.04], ["Al", -2.78, -0.1, 2.74], ["Al", 2.82, 2.73, -0.01], ["Al", 0.01, 2.73, -2.83], ["Al", 2.8, -0.09, -2.78], ["Al", 2.81, -0.07, 2.78], ["Al", -2.78, -0.07, -2.83], ["Al", 0.02, -2.88, 2.77], ["Al", -2.78, -2.88, -0.02], ["Al", 2.8, -2.87, -0.03], ["Al", 0.01, -2.87, -2.82]]}}}, "notes": {"on all the methods": ["Charges from +2 to −1 were calculated, in a supercell of 48 atoms whose images lie 9.5 Å apart. There, at one mean-value k-point, away from Γ, VASP relaxed 36 defect structures with PBEsol, and then, with r²SCAN, the best at each charge that the defect held. A relaxation stops, often at its first step in the second functional, once it is predicted to gain under 4 meV more in the first or 8 meV in the second (16 after its first step), and that gain is counted. One that runs out of steps may have up to 50 meV left. The size correction (after Kumagai and Oba) uses a static permittivity of 10.0. Of the structures in PBEsol, 12 began from random distortions, at charges of +1, 0 and −1. Where PBEsol left other forms near the best there, the lowest few were relaxed in r²SCAN too. Last, eight in PBEsol began from the best structure of a nearby charge. That stage found no clearly lower state that is counted. Since the first supercell's size can decide between close structures, four more of them, at charges of +1 and 0, were relaxed in r²SCAN in a larger one too. No clearly lower state came of that.", "Only the nearest neighbours are listed, so longer bonds may be left out.", "Every value leaves out spin–orbit coupling, which in r²SCAN narrows the host's gap by 0.02 eV (1%).", "The host was relaxed with its symmetry kept. On a coarser k-mesh that both codes took, VASP's gap with the supercell's PAW files differs from our DFT code's in HSE06 by +0.003 eV (+0.1%), and in DD-RSH-CAM by +0.009 eV (+0.4%).", "DD-RSH-CAM's share of exact exchange comes from the electronic permittivity in r²SCAN, and wasn't made self-consistent. Fitted to the screening in the random-phase approximation on r²SCAN's bands, its inverse range is 1.24 Å⁻¹.", "The search can still miss a lower structure. In 91 settled defects of a random sample, twelve further random starting structures at each charge that they held lowered the least energy at some Fermi level by over 0.1 eV in 11, in r²SCAN's first supercell. The median of those falls was 0.4 eV (17% of the gap), and the largest 1.9 eV. Counting unstable charges too, 27 of 424 states fell by over 0.1 eV. This record's values include no such further random structures.", "To scale any error here, 0.1 eV is 4.3% of this crystal's gap in HSE06. The tests and other runs of ours that the methods' notes cite mostly used earlier builds of the programs."], "on r²SCAN": ["Aligned by the mean electrostatic potential, HSE06's valence-band top lies 0.29 eV below r²SCAN's, and its conduction-band bottom 0.08 eV above r²SCAN's, whose gap is 1.94 eV with the supercell's settings. Unless it is said below, a deep level stays put while those edges move, so its depth changes by that edge's shift.", "With r²SCAN, VASP also relaxed the states that are stable or nearly so in a larger supercell, of 96 atoms whose images lie 13.4 Å apart, and corrected them likewise. That changed their energies by −0.02 eV at +1 and +0.05 eV at 0. The results include those changes, while the structures and the relaxation that follows a capture are the first cell's. Any other charge takes the change of the nearest one that was repeated. Counting from the valence-band top, the first cell alone gave (+1/0) at 0.49 eV.", "No negative state was found to be stable in the gap (though the crossing (0/−1) lies only 0.36 eV inside the conduction band).", "At a charge of +1, it has 4 P at 2.67 Å, where Ga had 4 P at 2.37 Å. At a charge of 0, with one unpaired electron and 96% of the atoms' spin on one Ce, it has 4 P at 2.73 Å, where Ga had 4 P at 2.37 Å.", "These energies put the crystal 3 meV per atom above its competing phases of other formulas, which is within the functional's error, so it is taken as level with them, which narrows the chemical potentials' range or fixes them.", "Of that relaxation, 0.05 eV is the correction for the cell's size, mostly for the ions' polarisation beyond it. The motion and its forces are only those within the cell. By the forces that set off that motion, the phonons' mean energy is 44 meV, and so the Huang–Rhys factor is 4.3. That makes the band 0.22 eV wide at half its height in the cold, and 0.26 eV at 300 K. The two states' parabolas cross 3.2 eV up, which is the classical barrier to capture without light. Any error in HSE06's gap passes into these energies. Stiff modes rule the phonons' mean energy, so the Huang–Rhys factor is a lower bound. This isn't the light of a transition within Ce's own d or f shells, which wasn't calculated. In our tests of an earlier version of this method in GaN, emission peaks were 0.15 to 0.9 eV too low, or 4 to 26% of its gap.", "Where Ce has a partly filled d or f shell, its levels are less sure, since r²SCAN misplaces such a shell. Spin–orbit coupling is left out, though it is strong in the f shell of Ce.", "The supercell's shape and volume were held, and the strain around this Ce reaches its images, so the formation energies may be too high or too low.", "At a charge of +2, where it isn't stable, the last carriers may be the band's own, which only so small a cell holds near the defect.", "The chemical potentials rest on energies at 0 K in r²SCAN, by our DFT code, of the elements, the host and any competing phases, each relaxed within its symmetry and searched for lower magnetic states in small cells. Those phases were picked from lists of known and predicted crystals by earlier calculations and learned potentials' estimates, so one may have been missed. Unmeasured cells that seem to be only the host with a little of the guest weren't counted.", "The formation energy depends only on the difference between the two chemical potentials, and other pairs may give the same."], "on HSE06": ["Our DFT code then relaxed the perfect cell and four of the defect's structures in HSE06, on the same lattice. The perfect cell's atoms hardly moved. The valence-band top and the gap of 2.31 eV are HSE06's by our DFT code for the crystal's own cell, whose atoms were relaxed likewise, but on a k-mesh and with its symmetry kept. That hardly changed the gap.", "At each structure's end our DFT code searched for a lower electronic state, with the net spin free. The atoms were held in that search, so it can miss a state that is lower only once they have moved. For the states that count it found none more than 0.03 eV lower.", "With r²SCAN, VASP also relaxed the states that are stable or nearly so in a larger supercell, of 96 atoms whose images lie 13.4 Å apart, and corrected them likewise. That changed their energies by −0.02 eV at +1 and +0.05 eV at 0. HSE06 wasn't run in that cell, and its energies at those charges are given the same changes. Any other charge takes the change of the nearest one that was repeated.", "The defect is neutral at every Fermi level, with no level found in the gap. No positive state was found to be stable in the gap (though the crossing (+1/0) lies only 0.03 eV inside the valence band). No negative state was found to be stable in the gap.", "Counting from the valence-band top, the study from r²SCAN's energies, in the same gap, has (+1/0) at 0.57 eV.", "At a charge of 0, with one unpaired electron and 96% of the atoms' spin on one Ce, it has 4 P at 2.73 Å, where Ga had 4 P at 2.37 Å.", "In HSE06 some of the charge is in a band at a charge of −1, so that state is left out.", "The defect's own relaxation in HSE06 gained 0.04 eV at +2, 0.02 eV at +1 and 0.00 eV at 0.", "Where Ce has a partly filled d or f shell, its levels are less sure, since its starting structures and spins come from semilocal functionals, and a hybrid too can misplace such a shell. Spin–orbit coupling is left out, though it is strong in the f shell of Ce."], "on DD-RSH-CAM": ["Our DFT code then relaxed the perfect cell and four of the defect's structures in DD-RSH-CAM, on the same lattice. The perfect cell's atoms moved by up to 0.01 Å, which gained 0.01 eV, and the defect's structures were given the same moves beforehand. The valence-band top and the gap of 2.46 eV are DD-RSH-CAM's by our DFT code for the crystal's own cell, whose atoms were relaxed likewise, but on a k-mesh and with its symmetry kept. That widened the gap by 0.01 eV. DD-RSH-CAM's share of exact exchange falls from 100% at short range to 13% at long range, which is the inverse of the crystal's electronic permittivity, and is half way between at 0.4 Å.", "At each structure's end our DFT code searched for a lower electronic state, with the net spin free. The atoms were held in that search, so it can miss a state that is lower only once they have moved. For the states that count it found none more than 0.03 eV lower.", "With r²SCAN, VASP also relaxed the states that are stable or nearly so in a larger supercell, of 96 atoms whose images lie 13.4 Å apart, and corrected them likewise. That changed their energies by −0.02 eV at +1 and +0.05 eV at 0. DD-RSH-CAM wasn't run in that cell, and its energies at those charges are given the same changes. Any other charge takes the change of the nearest one that was repeated.", "As the Fermi level rises through the gap, the defect's charge goes from +1 to 0. (+1/0) lies 0.04 eV above the valence-band top and 2.42 eV below the conduction-band bottom. No negative state was found to be stable in the gap (though the crossing (0/−1) lies only 0.33 eV inside the conduction band).", "Counting from the valence-band top, the study from r²SCAN's energies, in HSE06's gap of 2.3 eV, has (+1/0) at 0.57 eV.", "At a charge of +1, it has 4 P at 2.63 Å, where Ga had 4 P at 2.38 Å. At a charge of 0, with one unpaired electron and 99% of the atoms' spin on one Ce, it has 4 P at 2.74 Å, where Ga had 4 P at 2.38 Å.", "The defect's own relaxation in DD-RSH-CAM gained 0.08 eV at +2, 0.07 eV at +1, 0.00 eV at 0 and 0.05 eV at −1.", "Where Ce has a partly filled d or f shell, its levels are less sure, since its starting structures and spins come from semilocal functionals, and a hybrid too can misplace such a shell. Spin–orbit coupling is left out, though it is strong in the f shell of Ce.", "The level (+1/0) lies so near the valence-band top that the charge +1 may not be stable."]}, "run_times": ["HSE06 single point, with a search for lower states, in our DFT code (48 atoms): 61 s on 8 vCPUs (AMD EPYC).", "HSE06 relaxation, with a search for lower states, in our DFT code, 5 runs (48 atoms): 26 to 1,079 s each on 8 vCPUs (AMD EPYC, Intel Xeon).", "HSE06 band edges of the host in our DFT code (8 atoms): 6 s on 16 vCPUs (AMD EPYC).", "HSE06 relaxation of the host's own cell in our DFT code (8 atoms): 13 s on 8 vCPUs (AMD EPYC).", "HSE06 band edges of the host in our DFT code (8 atoms): 11 s on 8 vCPUs (AMD EPYC).", "DD-RSH-CAM single point, with a search for lower states, in our DFT code (48 atoms): 70 s on 8 vCPUs (AMD EPYC).", "DD-RSH-CAM relaxation, with a search for lower states, in our DFT code, 5 runs (48 atoms): 40 to 3,423 s each on 8 vCPUs (AMD EPYC, Intel Xeon).", "DD-RSH-CAM band edges of the host in our DFT code (8 atoms): 5 s on 16 vCPUs (AMD EPYC).", "DD-RSH-CAM relaxation of the host's own cell in our DFT code (8 atoms): 17 s on 8 vCPUs (AMD EPYC).", "DD-RSH-CAM band edges of the host in our DFT code (8 atoms): 25 s on 8 vCPUs (Intel Xeon).", "HSE06 single point of a reference in our DFT code, 2 runs (1 to 4 atoms): 15 to 23 s each on 8 vCPUs (AMD EPYC).", "r²SCAN single point, with a search for lower states, in our DFT code, 3 runs (48 atoms): 26 to 226 s each on 8 vCPUs (AMD EPYC, Intel Xeon).", "r²SCAN single point of a reference in our DFT code, 2 runs (1 to 4 atoms): 6 to 9 s each on 8 vCPUs (AMD EPYC, Intel Xeon).", "G₀W₀ of the host in our DFT code (8 atoms): 7 s on 16 vCPUs (AMD EPYC).", "G₀W₀ of a doped supercell in our DFT code (48 atoms): 149 s on 16 vCPUs (Intel Xeon)."]}